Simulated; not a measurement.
{"formula": "LiAlSi2O6", "space_group": "C2/c", "property": "lattice thermal conductivity", "of": {"temperature_K": 600}, "method": {"name": "the phonons' Boltzmann equation with three-phonon, four-phonon and isotope scattering, and wave-like tunnelling between branches, on forces from r²SCAN", "program": "The DFT code, phono3py 4.13 and FourPhonon 1.3, with our own scripts for the force constants", "known_error": "In our tests near 300 K, some in PBEsol, crystals that were too anharmonic for this method or had imaginary modes came out at 0.3 to 4 times the measured value."}, "notes": ["An element's sites are numbered in the order in which the structure lists them.", "Wavevectors q are in the reciprocal axes of the conventional cell.", "The remaining notes are on the crystal's structure and ground state.", "The gap in r²SCAN is typically 20 to 30% too narrow, by our tests."], "caution": "Some of these results are doubtful; see the notes after them.", "structure": {"cell": {"a": 9.495, "b": 8.388, "c": 5.221, "beta": 110.42}, "sites": [["Li", "4e", 0, 0.2284, 0.25], ["Al", "4e", 0, 0.5929, 0.25], ["Si", "8f", 0.2061, 0.0937, 0.7416], ["O", "8f", 0.1095, 0.4171, 0.1416], ["O", "8f", 0.1348, 0.2673, 0.6997], ["O", "8f", 0.1441, 0.0158, 0.4367]], "relaxed_in": "r²SCAN", "starting_structure": "a measured one from the Crystallography Open Database"}, "values": {"conductivity_W_per_m_K": null}, "ground_state": {"method": "r²SCAN", "program": "dft", "energy_above_hull_meV_per_atom": 7, "magnetic_order": "none"}, "notes_on_the_results": {"notes": ["The conductivity isn't settled, since the calculation gives its phonons a mean width of 11.2% of their frequencies, which is too wide for the method, whose limit is 8%. That width may be the method's error, since the crystal has stiff bonds, with phonons up to 1211 cm⁻¹, and where such bonds swing, as in a molecular ion, this method can overstate four-phonon scattering. Without four-phonon scattering, whose calculated rates are unsure once they are so high, the mean width would be 4.2%. The fitted force constants give no imaginary phonon.", "The solution itself came to 2.97 W/(m K), as a mean over directions. That and the figures below may be far off, and count as no values. In our tests, crystals that were too anharmonic mostly came out at 0.4 to 0.9 times their measured conductivities, but CuI at 4 times. The force constants were fitted to the forces in 70 randomly displaced supercells, with Born charges found by perturbation theory with r²SCAN.", "By direction, the solution came to 2.45 W/(m K) along a, 2.57 along b and 3.84 along c.", "The heat capacity is 3.66 MJ/(m³ K). In displacements as large as classical thermal motion's, the cubic forces are 17% of the harmonic ones. The strongest bonds set that figure, which says little of a loosely held atom. Over all the modes, most of which carry little heat, the phonons' widths are on average 11.2% of their frequencies, and would be 4.2% without four-phonon scattering. Four-phonon collisions make 28% of the scattering of those that carry the heat.", "Half of the heat is carried by phonons below 110 cm⁻¹, and nine tenths below 710, in a spectrum that reaches 1211. Half is carried by free paths of over 2.6 nm, in modes that hold 0.89% of the heat capacity. Half is carried by phonons that are faster than 4.4 km/s, and half by those that live longer than 0.67 ps. These medians follow whichever modes still carry the heat, so more scattering can raise them.", "By frequency, in steps of 100 cm⁻¹ from zero, the shares of the heat are 46, 15, 8, 8, 6, 4, 2, 4, 1 and 2%, with 3% above 1000. By branch, counted from the lowest at each wavevector, the first 6 carry 18, 27, 11, 1, 1 and 1%, and the other 54 together 39%.", "These are the 8 modes with the largest shares of the heat on this mesh of 350 wavevectors, each with its number of equivalent wavevectors, its frequency, speed and lifetime, and their joint share: branch 1 at q = (0, 0, 1/7), ×2, 55 cm⁻¹, 6.0 km/s, 9.5 ps, 5.0%; branch 2 at q = (0, 0, 1/7), ×2, 56 cm⁻¹, 5.6 km/s, 9.9 ps, 4.5%; branch 2 at q = (0, 1/5, 0), ×2, 45 cm⁻¹, 5.3 km/s, 8.3 ps, 3.0%; branch 3 at q = (1/5, 0, 0), ×2, 70 cm⁻¹, 9.1 km/s, 3.0 ps, 2.8%; branch 1 at q = (1/5, 1/5, 0), ×4, 50 cm⁻¹, 4.5 km/s, 4.8 ps, 2.1%; branch 2 at q = (0, 1/5, 1/7), ×4, 68 cm⁻¹, 5.3 km/s, 3.2 ps, 2.1%; branch 2 at q = (1/5, 1/5, 1/7), ×4, 90 cm⁻¹, 5.4 km/s, 3.5 ps, 1.9%; branch 3 at q = (0, 1/5, 0), ×2, 66 cm⁻¹, 7.9 km/s, 2.0 ps, 1.6%. The modes nearest Γ also stand for the longer waves that the mesh misses, so their shares, and those of the lowest frequencies, depend on the mesh. The four-phonon rates are sampled at random, so the lifetime and share of a mode that is scattered mostly that way can be far off.", "It would be 36% higher without four-phonon scattering, the same with one isotope of each element, and the same by relaxation times, which treat every collision as resisting the flow. Tunnelling between modes gives 43% of it, or 1.3 W/(m K), which is left out of the shares of the heat above. Our own correction for the longest sound waves, which phono3py's mesh samples poorly, gives 9% of the conductivity. In grains of 100 nm, whose walls scatter every phonon, it is 2.77 W/(m K), or 93% as much. That includes 1.3 W/(m K) of tunnelling, which was calculated again with the walls' scattering added to the modes' widths. Of the heat in those grains, tunnelling aside, half is carried below 131 cm⁻¹ and nine tenths below 733, and the lowest three branches carry 52%. With tunnelling, the conductivity within such a grain is 2.32 W/(m K) along a, 2.43 along b and 3.58 along c. Tunnelling isn't calculated again for the mean values without four-phonon scattering and with one isotope of each element, but is held at 1.3 W/(m K).", "By the fitted force constants, the lowest optical mode at Γ is 125 cm⁻¹, with 91% of its kinetic energy on O (67% on O3 and 22% on O2); and the lowest mode of the waves that double the cell, at the zone-boundary point q = (1, 0, 0), is 65 cm⁻¹, with 73% of its kinetic energy on O (42% on O2 and 25% on O3) and 24% on Si. A mode can be low because its atoms are heavy, so these shares needn't show which atom is held most loosely.", "At 600 K its phonons are strongly damped. Heat then also shifts their frequencies, which is left out, and can change the value by a third or more. The widths and the four-phonon share may be too high, and the conductivity too low, since the crystal has stiff bonds, with phonons up to 1211 cm⁻¹, and where such bonds swing, as in a molecular ion, this method can overstate four-phonon scattering.", "A separate calculation of its harmonic spectrum, by frozen waves, found no imaginary mode at its own wavevectors."]}, "run_times": {"this_property": ["Drawing of randomly displaced supercells: 2 s on 4 vCPUs (Intel Xeon).", "r²SCAN single point, 63 runs: from 9 s (60 atoms, 6 k-points) to 2.8 min (80 atoms, 2×2×2 k-mesh) on 4 vCPUs, summing to 33 min.", "r²SCAN single point, 11 runs: from 4 s to 55 s (both of those: 100 atoms, 4 k-points) on 16 vCPUs, summing to 2.6 min.", "r²SCAN DFPT permittivity and Born charges with their ground state (20 atoms, 48 k-points, further k-points of its own for the field's response): 3 s on one H100 GPU.", "phono3py and FourPhonon, phonon Boltzmann transport with three-phonon scattering and randomly sampled four-phonon processes, after a fit of force constants to given forces (20 atoms, 350 three-phonon q-points): 5.8 min on 16 vCPUs (AMD EPYC).", "Together these used 4.4 vCPU-hours and 3 s of an H100."]}}